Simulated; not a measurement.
{"formula": "Sr5Pd2Ga", "space_group": "I4/mcm", "property": "optical response and colour of a metal", "method": {"name": "r²SCAN", "program": "dft", "known_error": "In our tests on 21 metals, its reflectance near 633 nm missed the measured one by 4 percentage points in the median, but by 19 to 28 in copper, TiN and AuAl₂, and in an earlier test by 38 in VN."}, "notes": ["The spectrum is that of independent particles, without local fields or spin–orbit coupling. The free electrons' damping isn't calculated, but taken as 0.1 eV. The transitions between bands are smeared by 0.1 eV, and their lifetimes, which would smooth peaks and dips, are left out.", "A reflectance is a flat surface's at normal incidence, and the colour is that of its mirror reflection in daylight. They and ε are means over polarisations. The film is free-standing and has that mean ε, and the sunlight is AM1.5G. The sphere is far smaller than the wavelength, and a value for a range is a mean over photon energy.", "The lowest plasmon is taken as the first energy at which ε₁ rises through zero with an ε₂ under 2, or under 5 if that zero is sharp. The strongest peak of energy loss can lie far higher. Over 8 eV ε₁ often grazes zero, so the plasmon can be many eV wide, and another zero could have counted. Its energy hasn't been tested against measurement."], "values": {"unscreened_plasma_energy_of_free_electrons_eV": 1.97, "polarisation_of_plasmon_and_onset": "none, as they are those of the mean ε", "lowest_plasmon_eV": 9.26, "interband_onset_eV": null, "reflectance_percent": {"450 nm": 52, "550 nm": 53, "633 nm": 53, "650 nm": 53}, "permittivity_at_633_nm": {"ε1": -3.4, "ε2": 14}, "interband_ε2": {"0.5 eV": 54, "0.75 eV": 32, "1 eV": 28, "1.25 eV": 23, "1.5 eV": 20, "2 eV": 13, "3 eV": 5.0, "5 eV": 2.9}, "plasmonic_quality_−ε1/ε2_at_633_nm": 0.25, "colour_CIELAB": {"L*": 78, "a*": -1, "b*": 1, "C*": 2}, "sunlight_absorbed_by_an_opaque_piece_percent": 44, "daylight_through_a_10_nm_film_percent": 36, "width_of_hyperbolic_range_eV": 0.0, "absorption_of_a_small_sphere_in_water_um2_per_um3": {"400 to 700 nm": 33, "700 to 1350 nm": 7.1}, "mean_interband_ε2_from_800_to_2500_nm": 29}, "structure": {"cell": {"a": 8.258, "c": 15.275}, "sites": [["Sr", "4c", 0, 0, 0], ["Sr", "16l", 0.1721, 0.6721, 0.1389], ["Pd", "8h", 0.3809, 0.8809, 0], ["Ga", "4a", 0, 0, 0.25]], "relaxed_in": "r²SCAN", "starting_structure": "a guess, made by putting other elements into another crystal's structure, and relaxing or resizing it with learned potentials"}, "ground_state": {"method": "r²SCAN", "program": "dft", "energy_above_hull_meV_per_atom": 0, "magnetic_order": "none"}, "notes_on_the_results": {"notes": ["The free electrons' plasma energy is 1.97 eV (2.0 across c and 1.9 along c). The mean ε₁ first rises through zero at 0.32 eV, but with an ε₂ of 83 that is too damped to count as a plasmon. The lowest zero that is sharp, or has little loss, is the plasmon at 9.26 eV. By axis, the lowest plasmons are: none under 8 eV (a zero at 0.75 eV is too damped) across c and 7.68 eV (a zero at 0.26 eV is too damped) along c.", "The mean ε₂ of the transitions between bands is already over 1 at 0.3 eV, the lowest energy that is looked at, so no onset is given. A clear window, in which it stays under 1 just above the plasmon, is looked for only where the plasmon lies under 5 eV.", "Between 0.5 and 5 eV, a small sphere of it in water absorbs with its most prominent peak at 3.26 eV, where its cross-section for each volume is 71 μm² per μm³ and ε is −2.4 + 3.8i for the polarisation that absorbs most. By 5 eV that cross-section has risen further, to 117. The sphere's plasmon needs ε₁ near −3.5 and a small ε₂.", "From 5.96 eV to 6.23 eV, ε₁ is negative for one polarisation and positive for another, and that is the widest of several such stretches. But to count as hyperbolic it has to be larger in size than ε₂ in both, and no such range is 0.05 eV wide. Within that stretch it comes nearest at 6.12 eV, where ε is 0.08 + 2.4i across c and −0.71 + 2.2i along c."]}, "run_times": {"this_property": ["r²SCAN single point with independent-particle optics (16 atoms, 147 k-points, 309 bands, k·p interpolation between the k-points): 4.5 min on 4 vCPUs (AMD EPYC)."]}}